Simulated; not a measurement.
{"series": "Permittivity and gap: rutile TiO₂ with n times 2 Al for Ti and 1 O vacancy, in the lowest arrangement found, as a (001) film at −1% biaxial strain", "what_changes": "the share", "about": "These values are gathered from the members' own records, and the series may have further members that aren't given here. A pair of members is compared in the methods that have both. The methods disagree on it if two put it in opposite orders, each by more than any stated margin, and it's otherwise too close to tell if one is within that margin. Signs are counted likewise. A percentage is null where the mean size is within the margin. Agreement between methods doesn't show that they're right.", "quantities": [{"quantity": "1000 over the static permittivity normal to the film", "methods_and_checks": [{"for": ["n = 0"], "about": "DFT in VASP at 0 K, in small ordered cells, from structures that the learned potential PET-MAD proposed. Each functional has its own relaxations. A ferroelectric cell's permittivity is that of one frozen domain. So a dopant or strain that makes it more polar can lower it here, and yet raise it at room temperature, by bringing the Curie point nearer. No such permittivity has a check against measurements. Of the checks against measurements that bear on such cells, r²SCAN+rVV10 passed 1 and missed 3, as the members' records say. Undoped rutile TiO₂ is much too soft here. Its permittivity in r²SCAN+rVV10 is about 270 along a and 440 along c, against a measured 90 and 167 at room temperature, and 115 and 251 at 4 K (Samara and Peercy). So it probably turns polar too readily with strain or dopants. In PBEsol even the stress-free crystal distorts, by its vibration at (½, ½, ¼), which the real one doesn't."}, {"for": ["n = 1 in 16 formula units, Ti₁₄Al₂O₃₁", "n = 1 in 8 formula units, Ti₆Al₂O₁₅"], "about": "DFT in VASP at 0 K, in small ordered cells, from structures that the learned potential PET-MAD proposed. Each functional has its own relaxations. A ferroelectric cell's permittivity is that of one frozen domain. So a dopant or strain that makes it more polar can lower it here, and yet raise it at room temperature, by bringing the Curie point nearer. No such permittivity has a check against measurements. Of the checks against measurements that bear on such cells, r²SCAN+rVV10 passed 1 and missed 4, as the members' records say. It missed the check of changes with doping and alloying. A doped cell is one arrangement in one shape of cell, either of which can decide the sign of a change. Undoped rutile TiO₂ is much too soft here. Its permittivity in r²SCAN+rVV10 is about 270 along a and 440 along c, against a measured 90 and 167 at room temperature, and 115 and 251 at 4 K (Samara and Peercy). So it probably turns polar too readily with strain or dopants. In PBEsol even the stress-free crystal distorts, by its vibration at (½, ½, ¼), which the real one doesn't."}], "members": [{"member": "n = 0", "note": "Its own record lists a doubt.", "r²SCAN+rVV10": 3.1, "PBEsol": 1.5, "LDA": 3.9}, {"member": "n = 1 in 16 formula units, Ti₁₄Al₂O₃₁", "note": "By formal charges, its ions' shifts give a polarisation in µC/cm² of 7.6 in r²SCAN+rVV10, 8.7 in PBEsol and 7.7 in the LDA. Its own record lists a doubt.", "r²SCAN+rVV10": 2.3, "PBEsol": 1.4, "LDA": 3.3}, {"member": "n = 1 in 8 formula units, Ti₆Al₂O₁₅", "note": "As the cell repeats, its added Al atoms form endless sheets of sites under 4.7 Å apart. By formal charges, its ions' shifts give a polarisation in µC/cm² of 11.5 in r²SCAN+rVV10, 12.8 in PBEsol and 10.7 in the LDA.", "r²SCAN+rVV10": 15.5, "PBEsol": 13.5, "LDA": 15.5}], "agreement": {"margin": 0.4, "all methods": {"on_each_member's_sign": {"agree": 3, "disagree": 0}, "on_each_pair's_order": {"agree": 2, "disagree": 0, "too_close_to_tell": 1}}, "PBEsol against r²SCAN+rVV10": {"on_each_member's_sign": {"agree": 3, "disagree": 0}, "on_each_pair's_order": {"agree": 2, "disagree": 0, "too_close_to_tell": 1}, "mean_difference": -1.5, "mean_absolute_difference_as_percent_of_the_mean_size": 21.5, "mean_absolute_difference_in_changes_between_members_as_percent_of_their_mean_size": 8.3}, "LDA against r²SCAN+rVV10": {"on_each_member's_sign": {"agree": 3, "disagree": 0}, "on_each_pair's_order": {"agree": 3, "disagree": 0}, "mean_difference": 0.6, "mean_absolute_difference_as_percent_of_the_mean_size": 8.6, "mean_absolute_difference_in_changes_between_members_as_percent_of_their_mean_size": 7.6}}}, {"quantity": "1000 over the mean static permittivity", "methods_and_checks": [{"for": ["n = 0"], "about": "DFT in VASP at 0 K, in small ordered cells, from structures that the learned potential PET-MAD proposed. Each functional has its own relaxations. A ferroelectric cell's permittivity is that of one frozen domain. So a dopant or strain that makes it more polar can lower it here, and yet raise it at room temperature, by bringing the Curie point nearer. No such permittivity has a check against measurements. Of the checks against measurements that bear on such cells, r²SCAN+rVV10 passed 1 and missed 3, as the members' records say. Undoped rutile TiO₂ is much too soft here. Its permittivity in r²SCAN+rVV10 is about 270 along a and 440 along c, against a measured 90 and 167 at room temperature, and 115 and 251 at 4 K (Samara and Peercy). So it probably turns polar too readily with strain or dopants. In PBEsol even the stress-free crystal distorts, by its vibration at (½, ½, ¼), which the real one doesn't."}, {"for": ["n = 1 in 16 formula units, Ti₁₄Al₂O₃₁", "n = 1 in 8 formula units, Ti₆Al₂O₁₅"], "about": "DFT in VASP at 0 K, in small ordered cells, from structures that the learned potential PET-MAD proposed. Each functional has its own relaxations. A ferroelectric cell's permittivity is that of one frozen domain. So a dopant or strain that makes it more polar can lower it here, and yet raise it at room temperature, by bringing the Curie point nearer. No such permittivity has a check against measurements. Of the checks against measurements that bear on such cells, r²SCAN+rVV10 passed 1 and missed 4, as the members' records say. It missed the check of changes with doping and alloying. A doped cell is one arrangement in one shape of cell, either of which can decide the sign of a change. Undoped rutile TiO₂ is much too soft here. Its permittivity in r²SCAN+rVV10 is about 270 along a and 440 along c, against a measured 90 and 167 at room temperature, and 115 and 251 at 4 K (Samara and Peercy). So it probably turns polar too readily with strain or dopants. In PBEsol even the stress-free crystal distorts, by its vibration at (½, ½, ¼), which the real one doesn't."}], "members": [{"member": "n = 0", "note": "Its own record lists a doubt.", "r²SCAN+rVV10": 4.2, "PBEsol": 2.4, "LDA": 5.2}, {"member": "n = 1 in 16 formula units, Ti₁₄Al₂O₃₁", "note": "By formal charges, its ions' shifts give a polarisation in µC/cm² of 7.6 in r²SCAN+rVV10, 8.7 in PBEsol and 7.7 in the LDA. Its own record lists a doubt.", "r²SCAN+rVV10": 5.1, "PBEsol": 3.2, "LDA": 6.7}, {"member": "n = 1 in 8 formula units, Ti₆Al₂O₁₅", "note": "As the cell repeats, its added Al atoms form endless sheets of sites under 4.7 Å apart. By formal charges, its ions' shifts give a polarisation in µC/cm² of 11.5 in r²SCAN+rVV10, 12.8 in PBEsol and 10.7 in the LDA.", "r²SCAN+rVV10": 23.7, "PBEsol": 22.2, "LDA": 22.9}], "agreement": {"margin": 0.4, "all methods": {"on_each_member's_sign": {"agree": 3, "disagree": 0}, "on_each_pair's_order": {"agree": 3, "disagree": 0}}, "PBEsol against r²SCAN+rVV10": {"on_each_member's_sign": {"agree": 3, "disagree": 0}, "on_each_pair's_order": {"agree": 3, "disagree": 0}, "mean_difference": -1.73, "mean_absolute_difference_as_percent_of_the_mean_size": 15.8, "mean_absolute_difference_in_changes_between_members_as_percent_of_their_mean_size": 2.1}, "LDA against r²SCAN+rVV10": {"on_each_member's_sign": {"agree": 3, "disagree": 0}, "on_each_pair's_order": {"agree": 3, "disagree": 0}, "mean_difference": 0.6, "mean_absolute_difference_as_percent_of_the_mean_size": 10.3, "mean_absolute_difference_in_changes_between_members_as_percent_of_their_mean_size": 12.3}}}, {"quantity": "the permittivity between fields of ±1 MV/cm normal to the film", "methods_and_checks": [{"for": ["n = 0"], "about": "DFT in VASP at 0 K, in small ordered cells, from structures that the learned potential PET-MAD proposed. Each functional has its own relaxations. Of the checks against measurements that bear on such cells, r²SCAN+rVV10 passed none and missed 1, as the members' records say."}, {"for": ["n = 1 in 16 formula units, Ti₁₄Al₂O₃₁", "n = 1 in 8 formula units, Ti₆Al₂O₁₅"], "about": "DFT in VASP at 0 K, in small ordered cells, from structures that the learned potential PET-MAD proposed. Each functional has its own relaxations. Of the checks against measurements that bear on such cells, r²SCAN+rVV10 passed none and missed 1, as the members' records say. A doped cell is one arrangement in one shape of cell, either of which can decide the sign of a change."}], "members": [{"member": "n = 0", "note": "Its own record lists a doubt.", "r²SCAN+rVV10": 261.0, "PBEsol": 356.0, "LDA": 230.0}, {"member": "n = 1 in 16 formula units, Ti₁₄Al₂O₃₁", "note": "The field switches it in PBEsol. Its own record lists a doubt.", "r²SCAN+rVV10": 202.0, "PBEsol": 259.0, "LDA": 190.0}, {"member": "n = 1 in 8 formula units, Ti₆Al₂O₁₅", "note": "As the cell repeats, its added Al atoms form endless sheets of sites under 4.7 Å apart.", "r²SCAN+rVV10": 63.8, "PBEsol": 72.9, "LDA": 63.8}], "agreement": {"margin": 6.9, "all methods": {"on_each_member's_sign": {"agree": 3, "disagree": 0}, "on_each_pair's_order": {"agree": 3, "disagree": 0}}, "PBEsol against r²SCAN+rVV10": {"on_each_member's_sign": {"agree": 3, "disagree": 0}, "on_each_pair's_order": {"agree": 3, "disagree": 0}, "mean_difference": 53.7, "mean_absolute_difference_as_percent_of_the_mean_size": 30.6, "mean_absolute_difference_in_changes_between_members_as_percent_of_their_mean_size": 43.6}, "LDA against r²SCAN+rVV10": {"on_each_member's_sign": {"agree": 3, "disagree": 0}, "on_each_pair's_order": {"agree": 3, "disagree": 0}, "mean_difference": -14.3, "mean_absolute_difference_as_percent_of_the_mean_size": 8.2, "mean_absolute_difference_in_changes_between_members_as_percent_of_their_mean_size": 15.7}}}, {"quantity": "the gap, in eV", "methods_and_checks": [{"for": ["n = 0"], "about": "DFT in VASP at 0 K, in small ordered cells, from structures that the learned potential PET-MAD proposed. Each functional has its own relaxations, but for the hybrids and any G₀W₀, which are on the r²SCAN+rVV10 structures. Of the checks against measurements that bear on such cells, HSE06 passed 1 and missed none, as the members' records say."}, {"for": ["n = 1 in 16 formula units, Ti₁₄Al₂O₃₁", "n = 1 in 8 formula units, Ti₆Al₂O₁₅"], "about": "DFT in VASP at 0 K, in small ordered cells, from structures that the learned potential PET-MAD proposed. Each functional has its own relaxations, but for the hybrids and any G₀W₀, which are on the r²SCAN+rVV10 structures. Of the checks against measurements that bear on such cells, HSE06 passed 1 and missed none, as the members' records say. A doped cell is one arrangement in one shape of cell, either of which can decide the sign of a change."}], "members": [{"member": "n = 0", "note": "Its own record lists a doubt.", "r²SCAN+rVV10": 2.21, "PBEsol": 1.85, "LDA": 1.84, "HSE06": 3.42, "dielectric-dependent hybrid": 3.0, "G₀W₀": 3.58}, {"member": "n = 1 in 16 formula units, Ti₁₄Al₂O₃₁", "note": "Its own record lists a doubt.", "r²SCAN+rVV10": 2.32, "PBEsol": 1.97, "LDA": 1.94, "HSE06": 3.53, "dielectric-dependent hybrid": 3.31}, {"member": "n = 1 in 8 formula units, Ti₆Al₂O₁₅", "note": "As the cell repeats, its added Al atoms form endless sheets of sites under 4.7 Å apart.", "r²SCAN+rVV10": 2.59, "PBEsol": 2.18, "LDA": 2.16, "HSE06": 3.83, "dielectric-dependent hybrid": 3.79}], "agreement": {"margin": 0.02, "all methods": {"on_each_member's_sign": {"agree": 3, "disagree": 0}, "on_each_pair's_order": {"agree": 3, "disagree": 0}}, "PBEsol against r²SCAN+rVV10": {"on_each_member's_sign": {"agree": 3, "disagree": 0}, "on_each_pair's_order": {"agree": 3, "disagree": 0}, "mean_difference": -0.373, "mean_absolute_difference_as_percent_of_the_mean_size": 15.7, "mean_absolute_difference_in_changes_between_members_as_percent_of_their_mean_size": 15.8}, "LDA against r²SCAN+rVV10": {"on_each_member's_sign": {"agree": 3, "disagree": 0}, "on_each_pair's_order": {"agree": 3, "disagree": 0}, "mean_difference": -0.393, "mean_absolute_difference_as_percent_of_the_mean_size": 16.6, "mean_absolute_difference_in_changes_between_members_as_percent_of_their_mean_size": 15.8}, "HSE06 against r²SCAN+rVV10": {"on_each_member's_sign": {"agree": 3, "disagree": 0}, "on_each_pair's_order": {"agree": 3, "disagree": 0}, "mean_difference": 1.22, "mean_absolute_difference_as_percent_of_the_mean_size": 51.4, "mean_absolute_difference_in_changes_between_members_as_percent_of_their_mean_size": 7.9}, "dielectric-dependent hybrid against r²SCAN+rVV10": {"on_each_member's_sign": {"agree": 3, "disagree": 0}, "on_each_pair's_order": {"agree": 3, "disagree": 0}, "mean_difference": 0.993, "mean_absolute_difference_as_percent_of_the_mean_size": 41.9, "mean_absolute_difference_in_changes_between_members_as_percent_of_their_mean_size": 107.9}}}]}